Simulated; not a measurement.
{"formula": "K3CaCe2O6", "space_group": "C2/m", "property": "electric field gradients and quadrupole couplings", "method": {"name": "r²SCAN+U (U = 1 eV on Ce)", "program": "dft", "known_error": "In our tests on 74 crystals, none a known magnet or with a U, 83 quadrupole couplings lay typically 10% from the measured ones, but small ones can be far off, and in four salts with nearly degenerate d orbitals Fe's Mössbauer splittings were mostly 1.6 to 3 times too large."}, "notes": ["The gradients are for atoms at rest. Vzz is the tensor's principal value of largest size. A coupling is the size of eQVzz/h, for the isotope's tabulated quadrupole moment Q (Stone, IAEA, INDC(NDS)-0833, 2021). A site's number counts its element's sites in the structure's order.", "Spin–orbit coupling is left out, which can move the gradients at and beside Ce. In our tests it moved some heavy elements' by next to nothing, and Bi's in Bi₂Se₃ by over half.", "The gradients are those of the magnetic state, whose order, uneven filling of the orbitals or slight distortion can give a site a gradient or an asymmetry that the structure's symmetry forbids. Where it makes a site's atoms differ, the largest is given. An NQR line leaves out the hyperfine field of that order, which would split it.", "The remaining notes are on the crystal's structure and ground state.", "r²SCAN+U can choose the wrong magnetic order, or give one to a crystal that really has none."], "caution": "Some of these results are doubtful; see the notes after them.", "values": {"sites": {"K1": {"Vzz_1e21_V_per_m2": -3.25, "asymmetry": 0.02, "Vzz_axis": "at 39° to its shortest bond (to O)", "isotope": "39K", "quadrupole_coupling_size_MHz": 4.74, "highest_NQR_line_MHz": 2.37}, "K2": {"Vzz_1e21_V_per_m2": -3.19, "asymmetry": 0.0, "Vzz_axis": "at 45° to its shortest bond (to O)", "isotope": "39K", "quadrupole_coupling_size_MHz": 4.65, "highest_NQR_line_MHz": 2.32}, "Ca": {"Vzz_1e21_V_per_m2": 2.89, "asymmetry": 0.04, "isotope": "43Ca", "quadrupole_coupling_size_MHz": 2.85, "highest_NQR_line_MHz": 0.61}, "Ce": {"Vzz_1e21_V_per_m2": null}, "O1": {"Vzz_1e21_V_per_m2": -0.83, "asymmetry": 0.7, "isotope": "17O", "quadrupole_coupling_size_MHz": 0.515, "highest_NQR_line_MHz": 0.143}, "O2": {"Vzz_1e21_V_per_m2": -0.9, "asymmetry": 0.71, "isotope": "17O", "quadrupole_coupling_size_MHz": 0.557, "highest_NQR_line_MHz": 0.154}}}, "structure": {"cell": {"a": 6.17, "b": 10.685, "c": 6.518, "beta": 108.35}, "sites": [["K", "2a", 0, 0, 0], ["K", "4g", 0, 0.3381, 0], ["Ca", "2d", 0, 0.5, 0.5], ["Ce", "4h", 0, 0.1669, 0.5], ["O", "4i", 0.2197, 0, 0.6895], ["O", "8j", 0.2352, 0.3281, 0.6902]], "relaxed_in": "r²SCAN+U (U = 1 eV on Ce)", "starting_structure": "a calculated one from the Alexandria database"}, "ground_state": {"method": "r²SCAN+U", "program": "dft", "energy_above_hull_meV_per_atom": 0, "magnetic_order": "ferromagnetic", "kind_of_order_is_decided_in_this_method": false}, "notes_on_the_results": {"notes": ["In 10²¹ V/m², Vzz comes out as +17.6 (asymmetry 0.00) at Ce. That isn't given as a value, since the f shell may be partly filled, and this calculation can't be relied on for which of its orbitals are filled.", "At Ca, O1 and O2, a coarser mesh of k-points may change the gradient by up to a quarter, or by 0.04 × 10²¹ V/m² where it is small.", "The remaining notes are on the crystal's structure and ground state.", "The magnetic order is undecided, since the lowest states are too close to rank with confidence.", "The electrons with a U may settle in several states, and this is the lowest that a search found in this cell.", "The ground state's Fermi level lies about 0.1 eV above a gap of about 2.4 eV, with 1 electron between them for every 12 atoms, and about 0.1 eV below a gap of about 1.0 eV, with 1 hole between them for every 12 atoms.", "The crystal comes out as a metal with its U, which suits insulators: a U favours moments, and an order of charges or orbitals that would open a gap can be missed."]}, "run_times": {"this_property": ["r²SCAN+U single point with electric field gradients, 2 runs (12 atoms, spin-polarised): 62 s (972 k-points) and 76 s (8×8×8 k-mesh) on 16 vCPUs."]}}